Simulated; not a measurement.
{"formula": "Mg2In3VS8", "space_group": "R-3m", "property": "magnetic ordering temperature, exchange couplings and magnons", "method": {"name": "r²SCAN fit to collinear orders' energies, with a classical Monte Carlo", "program": "The DFT code and UppASD 6.0.2", "known_error": "On insulators in our tests, it came within a quarter of the measured ordering temperature for 8 of 17, and was mostly too high."}, "notes": ["These values belong to the calculated collinear order, which may well not be the real one, and another order would have others.", "The couplings are from the energies of collinear orders, with the relaxed crystal held. 6 runs were made, in cells of up to 28 atoms. The k-meshes have 32 to 36 points. The order's distortion, which is averaged out of the structure, is left out of these runs too. It lowers the calculated order, so the model can understate that order's stability and its ordering temperature.", "The Curie–Weiss temperature is much rougher than an ordering temperature, and can have the wrong sign where couplings compete.", "With the same couplings, quantum spins S would have mean-field and Curie–Weiss temperatures (S + 1)/S times as large as these classical ones.", "The remaining notes are on the crystal's structure and ground state.", "r²SCAN can choose the wrong magnetic order, or give one to a crystal that really has none."], "caution": "Some of these results are doubtful; see the notes after them.", "values": {"neel_temperature_K": null}, "structure": {"cell": {"a": 7.566, "c": 18.407}, "sites": [["Mg", "6c", 0, 0, 0.3755], ["In", "9d", 0.5, 0, 0.5], ["V", "3a", 0, 0, 0], ["S", "6c", 0, 0, 0.2428], ["S", "18h", 0.1528, 0.8472, 0.0807]], "relaxed_in": "r²SCAN", "starting_structure": "a calculated one from the Alexandria database"}, "ground_state": {"method": "r²SCAN", "program": "dft", "energy_above_hull_meV_per_atom": 30, "magnetic_order": "antiferromagnetic"}, "notes_on_the_results": {"notes": ["Those differ slightly, which adds to the error of any difference between the runs, and can by itself fail a check.", "The fit is too poor for any of the figures below to be given as a value. Such a misfit comes from couplings of more than two spins, from orbitals that are filled differently in different orders, or from longer couplings than could be fitted.", "They are fitted to E = −Σ J e·e over pairs of unit vectors, so a positive J favours parallel spins. There are 2 couplings, out to 7.6 Å, which take in those of longer bonds. Of the couplings, 1 is too small to tell from none, and taken as none. The fit misses the energies by 3.5 meV per spin, where those energies span 7.3 meV per spin. The spins are V 2.0 μB, by the orders' net moments.", "The chief couplings in meV, each with the first atom's number of such neighbours and how their spins lie: V–V +0.68 (6 at 7.53 Å, 67% opposed).", "All of one atom's couplings add up to: V −1.35 meV. In such a sum each counts as positive where it favours this order. In the model, parallel spins lie 2.7 meV per spin below this order, with the structure held.", "Cooled in UppASD, the model ends in another collinear order, 2.7 meV per spin below this order. In that state the V–V pairs at 7.53 Å that are opposed in this order have a mean cosine of +1.00. The gain is under twice what the fit misses its own energies by, so it doesn't show which state is really lower.", "In a classical Monte Carlo (UppASD) the cooled state orders at 11 K, against 16 K in mean field. That state isn't the collinear order that was calculated. The Curie–Weiss temperature is +16 K for these classical spins.", "The remaining notes are on the crystal's structure and ground state.", "In its magnetic order, a distortion strains the crystal by up to 0.4% and shifts atoms by up to 0.02 Å, which is averaged out in the structure that is given.", "Without a U, the gap in r²SCAN of a compound with moments on an open d shell can be several times too narrow."]}, "run_times": {"this_property": ["r²SCAN single point, 4 runs (28 atoms, spin-polarised): from 13 s (32 k-points) to 28 s (36 k-points) on 16 vCPUs (AMD EPYC), summing to 78 s.", "r²SCAN single point, 2 runs (28 atoms, 32 k-points, spin-polarised): 17 to 27 s each on 16 vCPUs (AMD EPYC).", "UppASD, classical Heisenberg Monte Carlo temperature scan with the model's ground state (2 spins and 6 couplings per cell, supercells of some thousands of spins): 31 s on 16 vCPUs (AMD EPYC).", "Together these used 41 vCPU-minutes."]}}